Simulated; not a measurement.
{"formula": "LiGaGeO4", "space_group": "R-3", "property": "Bader charges", "method": {"name": "r²SCAN, with Bader's analysis of the density", "program": "our DFT code", "known_error": "In our tests on over 100 crystals, our DFT code's and VASP's mean charges of an element differed by 0.01 e in the median, and by about 0.3 e at most, in perchlorates, where our DFT code's match a calculation with all the electrons."}, "notes": ["A Bader charge is not an oxidation state: in a salt it's usually smaller, and in an alloy it also counts how the atoms share the space.", "Our own script averages the atoms' charges, and gives any maximum of the density on a bond between two like atoms of a non-metal or metalloid to those atoms.", "The remaining notes are on the crystal's structure and ground state.", "A real form can lie above another if it is made at high pressure or temperature. DFT can also misrank two forms, as r²SCAN puts rutile above anatase, and hcp Co above bcc.", "The gap in r²SCAN is typically 20 to 30% too narrow, by our tests."], "values": {"mean_charges_e": {"Li": 0.9, "Ga": 1.96, "Ge": 2.5, "O": -1.34}, "mean_basin_volumes_Å3": {"Li": 3.0, "Ga": 8.9, "Ge": 7.8, "O": 16.3}}, "structure": {"cell": {"a": 13.945, "c": 9.292}, "sites": [["Li", "18f", 0.0216, 0.2105, 0.2453], ["Ga", "18f", 0.0168, 0.2125, 0.9184], ["Ge", "18f", 0.0222, 0.2159, 0.5814], ["O", "18f", -0.0058, 0.6605, 0.7633], ["O", "18f", 0.0805, 0.2073, 0.743], ["O", "18f", 0.0966, 0.2203, 0.0744], ["O", "18f", 0.0948, 0.2071, 0.4297]], "relaxed_in": "r²SCAN", "starting_structure": "a measured one from the Crystallography Open Database"}, "ground_state": {"method": "r²SCAN", "program": "our DFT code", "energy_above_hull_meV_per_atom": 32, "magnetic_order": "none"}, "notes_on_the_results": {"notes": ["The basins leave out 2% of the cell, where the density is under 0.001 electrons per bohr³.", "The remaining notes are on the crystal's structure and ground state.", "The crystal lies 32 meV per atom above another structure of this formula, one built by analogy with a form of LiGaSiO₄, in space group R3."]}, "run_times": {"this_property": ["Our DFT code, r²SCAN single point with Bader charges (42 atoms, 100 k-points): 20 s on 16 vCPUs (AMD EPYC)."]}}